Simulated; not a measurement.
{"formula": "Hf3O3N2", "space_group": "Cm", "property": "band gap", "method": {"name": "HSE06, without phonons or spin–orbit coupling, but for the values that name the coupling", "program": "dft"}, "notes": ["HSE06's band edges were sought on its k-mesh, at points where the ground state's bands lie at or near their edges, and where its own levels pointed to a narrower gap. So a place that symmetry doesn't fix is usually taken from those bands, and is only rough.", "The change that spin–orbit coupling makes to the gap is from HSE06 made self-consistent with it.", "Coordinates of k are in the reciprocal axes of the conventional cell."], "caution": "The crystal's structure or ground state is in some doubt; see the notes after the results.", "structure": {"cell": {"a": 10.465, "b": 4.037, "c": 10.541, "beta": 90.37}, "sites": [["Hf", "2a", 0, 0, 0], ["Hf", "2a", 0.0023, 0, 0.3781], ["Hf", "2a", 0.0527, 0, 0.6809], ["Hf", "2a", 0.6685, 0, 0.1891], ["Hf", "2a", 0.7135, 0, 0.5004], ["Hf", "2a", 0.7164, 0, 0.8716], ["O", "2a", 0.1076, 0, 0.1846], ["O", "2a", 0.1689, 0, 0.866], ["O", "2a", 0.8147, 0, 0.3211], ["O", "2a", 0.8191, 0, 0.0563], ["O", "2a", 0.9043, 0, 0.5531], ["O", "2a", 0.9083, 0, 0.8248], ["N", "2a", 0.1591, 0, 0.5114], ["N", "2a", 0.5566, 0, 0.3553], ["N", "2a", 0.5621, 0, 0.0102], ["N", "2a", 0.6225, 0, 0.6931]], "relaxed_in": "r²SCAN", "starting_structure": "a calculated one from the Alexandria database"}, "values": {"band_gap_eV": 4.43, "gap_type": "indirect", "valence_top_at": "near k = (0.01, 0.19, −0.45)", "conduction_bottom_at": "zone-boundary point k = (1, 0, 0)", "least_direct_gap_eV": 4.64, "least_direct_gap_at": "near k = (0.58, 0, 0.06)", "band_gap_with_spin_orbit_eV": 4.38, "least_direct_gap_with_spin_orbit_eV": 4.59}, "ground_state": {"method": "r²SCAN", "program": "dft", "energy_above_hull_meV_per_atom": 20, "band_gap_eV": 3.6, "band_gap_with_spin_orbit_eV": 3.56, "magnetic_order": "none"}, "notes_on_the_results": {"notes": ["The remaining notes are on the crystal's structure and ground state.", "The crystal lies 20 meV per atom above another structure of this formula, one from our own calculations in space group Cmc2_1."], "on_the_method": {"known_error": "In our tests on crystals other than halides to which it gave 4 to 6 eV, HSE06 missed 14 measured band gaps by 0.4 eV on average, nearly always too narrow, and 28 edges of absorption by as much, either way."}}, "run_times": {"this_property": ["HSE06 single point with band energies, 2 runs (16 atoms, 24 k-points): 72 s (bands at 2 k-points) and 78 s (bands at 3 k-points) on 16 vCPUs (AMD EPYC).", "HSE06+SOC single point with band energies (16 atoms, 24 k-points, bands at 2 k-points): 7.3 min on 32 vCPUs (AMD EPYC).", "Together these used 4.5 vCPU-hours."]}}